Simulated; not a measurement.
{"formula": "KIn(SeO3)2", "space_group": "Pnma", "property": "refractive index and optical absorption", "method": {"name": "r²SCAN by independent particles, moved to HSE06's gap, without excitons, local fields, phonons or spin–orbit coupling", "program": "dft", "known_error": "In our tests on 54 crystals with direct gaps over 1.2 eV, it missed the refractive index measured below the gap by 3% on average, while Abbe numbers were about a quarter too high, and absorption near the edge was often only half the measured."}, "notes": ["Local fields, which are strong in a molecule or a molecular ion, would lower the index most along its bonds, and can halve the birefringence.", "The remaining notes are on the crystal's structure and ground state.", "The gap in r²SCAN is typically 20 to 30% too narrow, by our tests."], "values": {"refractive_index_at_long_wavelengths": 1.8, "electronic_permittivity": 3.25, "refractive_index_at_589_nm": 1.84, "refractive_index_at_589_nm_by_polarisation": {"along a": 1.78, "along b": 1.89, "along c": 1.84}, "birefringence_at_long_wavelengths": 0.1, "birefringence_at_589_nm": 0.108, "abbe_number": 36, "onset_of_direct_absorption_at_1_per_μm_eV": 5.28, "onset_above_band_gap_eV": 0.48, "onset_of_direct_absorption_at_10_per_μm_eV": 5.62, "direct_absorption_at_589_nm_per_μm": 0, "efficiency_of_an_ideal_solar_cell_0.5_μm_thick_by_direct_absorption_percent": 0.0}, "structure": {"cell": {"a": 13.27, "b": 5.579, "c": 8.393}, "sites": [["K", "4c", 0.1232, 0.25, 0.007], ["In", "4c", 0.3994, 0.25, 0.1918], ["Se", "4c", 0.2073, 0.25, 0.4856], ["Se", "4c", 0.4379, 0.25, 0.7916], ["O", "4c", 0.331, 0.25, 0.4279], ["O", "4c", 0.4863, 0.25, 0.9779], ["O", "8d", 0.0006, 0.5143, 0.2064], ["O", "8d", 0.2111, 0.0128, 0.6136]], "relaxed_in": "r²SCAN", "starting_structure": "a measured one from the Crystallography Open Database"}, "ground_state": {"method": "r²SCAN", "program": "dft", "energy_above_hull_meV_per_atom": 0, "magnetic_order": "none"}, "notes_on_the_results": {"notes": ["Every transition is moved up by 0.93 eV, which makes the least direct gap 4.80 eV, as in HSE06. That is also its band gap.", "The transition across r²SCAN's least direct gap, at Γ, is forbidden or nearly so: its Kane energy 2|p|²/m is under 0.01 eV. The first transition at that point whose mean Kane energy is 1 eV or more lies 0.69 eV higher.", "Direct absorption that is under 1 per μm, but can still matter in a thick piece, begins at the least direct gap of 4.80 eV.", "Some polarisation reaches 1 per μm at 5.21 eV, and at 5.35 eV all of them do, a spread of 0.14 eV. By axis, it is first reached at 5.29 eV along a, 5.35 eV along b and 5.21 eV along c.", "Up to 12 eV, the mean ε₂, smoothed by 0.1 eV, has peaks of 3.3 at 6.7 eV and 3.3 at 8.5 eV.", "The onsets share the error of HSE06's gap. In our tests on crystals other than halides to which it gave 4 to 6 eV, HSE06 missed 14 measured band gaps by 0.4 eV on average, nearly always too narrow, and 28 edges of absorption by as much, either way."]}, "run_times": {"this_property": ["HSE06 single point with band energies (40 atoms, 18 k-points, bands at 7 k-points): 41 s on 32 vCPUs (AMD EPYC).", "r²SCAN single point with independent-particle optics (40 atoms, 36 k-points, 18-point k-mesh for the optics, 308 bands, k·p interpolation between the k-points): 74 s on 16 vCPUs (AMD EPYC).", "r²SCAN single point with independent-particle optics (40 atoms, 36 k-points, 1 k-point for the optics, 72 empty bands): 27 s on 16 vCPUs (AMD EPYC).", "Together these used 49 vCPU-minutes."]}}